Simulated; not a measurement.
{"title": "On bare bixbyite In₂O₃(111), SOCl₂ hands one Cl to one In atom, while the rest of it bonds to an O atom", "sort": "barrier of a ligand's transfer to an oxide", "process": "A model of a step in thermal atomic layer etching. Materials and reagents are varied systematically, so this pair needn't be a known or workable etch.", "equation": "O* + SOCl₂ → O–SOCl* + Cl*", "notation": "A star marks what is bound to the surface. Each gas is the one written molecule, though some would condense or form dimers, as those of Al and Ga do strongly.", "surface": "bare bixbyite In₂O₃(111). The reacting atom is one of the top In atoms, chosen for its low coordination. It starts with 5 O as neighbours. This case's own search only sought paths that hand the ligand to that atom. On the given route the gas's O binds to it, and the Cl goes straight to its neighbours.", "series": [{"series": "On oxides, SOCl₂ hands one Cl to a metal atom, while the rest of it bonds to an O atom", "what_changes": "the surface", "here": "bare bixbyite In₂O₃(111)"}, {"series": "On the (111) face of a bixbyite oxide, SOCl₂ hands one Cl to a metal atom, while the rest of it bonds to an O atom", "what_changes": "the compound", "here": "In₂O₃"}, {"series": "On bare bixbyite In₂O₃(111), a reagent hands one Cl to one In atom, while the rest of it bonds to an O atom", "what_changes": "the reagent", "here": "SOCl₂"}], "method": {"slab": "The slab was cut from the bulk crystal, with 3 trilayers, of which the lowest is held. Its back is bare and relaxed. For this record DFT relaxed all but the 40 held atoms of the slab's 120 (In₄₈O₇₂), in a periodic cell of 14.32 by 14.32 Å at 120° (1.78 nm²) that is 25 Å high.", "dft": "Plane-wave PAW DFT in our DFT code, with a cutoff of 540 eV (around which the plane waves fade out), the Γ point alone, Gaussian smearing of 0.02 eV and a dipole correction. Each gas is one molecule in a box, at the same cutoff. Structures were converged on r²SCAN+rVV10's own forces, to 0.03 eV/Å unless a doubt says otherwise, by our optimiser, in which a learned potential only chooses the next point. Each energy is then a single point with a search for lower electronic states, magnetic ones included. The values in HSE06-D3(BJ), rev-vdW-DF2, RPBE and ωB97M-V are such single points on r²SCAN+rVV10's structures, and not those methods' own minima or saddles. RPBE has no dispersion term, so can put a state that dispersion binds, as it does a large adsorbed molecule, far too high. VASP 6.6.1 repeated r²SCAN+rVV10's single points, with its own PAW datasets and a cutoff of 600 eV.", "search": "Paths were searched with the potential PET-MAD (PET-MAD-S 1.6, learned from r²SCAN without spin), with D3(BJ) added. From 16 choices of reacting atoms it relaxed 200 poses with the bonds half made, tried to climb from 32 of them to saddles, and drove the bonds from 20 other starts, and found 11 paths, repeats included. The choices were of these sorts: S goes to a bridging O of the same In atom; S goes to a bridging O that isn't bonded to that In atom. 4 of the lowest paths were then tried in the DFT run that gave the path that was first chosen. Each saddle has a negative curvature in DFT, and was followed down on both sides. A lower path, or another reaction altogether, may exist. Any barrier between the gas and the path's start wasn't searched for in DFT.", "zero_point_terms": "They are harmonic, from the vibrations of 12 atoms at and around the reacting bonds, with all the others held.", "warnings": "The optimiser's points go through the program's interface for dynamics, which can warn of a trajectory's energy whenever the search jumps to an unrelated structure. A real change of electronic state at a given structure shows against its single point, and is then listed as a doubt."}, "known_errors": ["This sort of step hasn't been checked against measurements on surfaces.", "A search with twice the effort and another seed led DFT to a highest saddle or a product over 0.1 eV lower in 8 of 28 repeated cases (by up to 1.19 eV), and to another sort of outcome in 3. On bare oxides alone, it found a lower one in 4 of 7. A finer k-mesh changed 14 cases' energies by 0.003 eV on average (0.4% of their mean size), and by at most 0.01.", "Molecules and crystals passed our check of the changes between like cases, against measured or tabulated enthalpies, which include the vibrations that these energies lack. r²SCAN+rVV10's mean errors, with their shares of the enthalpies' mean size, were 0.17 eV (5%) for 19 sublimations of halides, 0.10 eV (9%) for 13 gaseous dimers and adducts, 0.31 eV (33%) for 9 gas reactions that each exchange two to four F for Cl (half of it from InF₃ alone) and 0.33 eV (35%) for 4 reactions that form gaseous acetylacetonates. In the first two groups its values mostly lie above the enthalpies. On r²SCAN+rVV10's structures the four shares were 4, 8, 50 and 52% in HSE06-D3(BJ); 11, 10, 39 and 46% in rev-vdW-DF2; 43, 42, 41 and 53% in RPBE; 4, 5, 35 and 24% in ωB97M-V.", "Energies are electronic ones, extrapolated to no smearing, with no zero-point, thermal or entropy terms and no spin–orbit coupling. They hold for this slab and coverage, and the slab's size wasn't varied for this case.", "Products in which the halogen has also taken the site of one of the surface's O weren't sought, so the series leave out the few that turned up. "], "reacting_bonds": {"site_and_mechanism": "S goes to a bridging O of the same In atom", "bonds_to_form": ["Cl123–In107", "S121–O116"], "bonds_to_break": ["S121–Cl123"], "bonds_free_to_break_or_stay": ["O116–In107"]}, "outcome": "One saddle was found on the path. ", "values": [{"quantity": "barrier", "definition": "The energy of the saddle less that of the adsorbed complex. The path itself starts 0.16 eV above the latter, and no barrier between those two was calculated.", "eV": {"r²SCAN+rVV10": 0.22, "HSE06-D3(BJ)": 0.37, "rev-vdW-DF2": 0.18, "RPBE": 0.26, "ωB97M-V": 0.42, "r²SCAN+rVV10 in VASP": 0.21}, "agreement": "The slab's 4 methods with dispersion span 0.24 eV, or 109% of r²SCAN+rVV10's value.", "zero_point_term_to_add_eV": {"r²SCAN+rVV10": -0.02}}, {"quantity": "saddle's energy from the gas", "definition": "The energy of the saddle less that of the reactants apart. It's negative where the saddle lies below the gas's level.", "eV": {"r²SCAN+rVV10": -0.87, "HSE06-D3(BJ)": -0.74, "rev-vdW-DF2": -0.68, "RPBE": 0.19, "ωB97M-V": -0.62, "r²SCAN+rVV10 in VASP": -0.86}, "agreement": "The slab's 4 methods with dispersion agree on the sign, and span 0.25 eV, or 29% of r²SCAN+rVV10's value. RPBE, without dispersion, has the opposite sign to r²SCAN+rVV10.", "zero_point_term_to_add_eV": {"r²SCAN+rVV10": 0.0}}, {"quantity": "reverse barrier", "definition": "The energy of the saddle less that of the path's end.", "eV": {"r²SCAN+rVV10": 2.1, "HSE06-D3(BJ)": 2.35, "rev-vdW-DF2": 1.74, "RPBE": 1.62, "ωB97M-V": 2.56, "r²SCAN+rVV10 in VASP": 2.09}, "agreement": "The slab's 4 methods with dispersion span 0.82 eV, or 39% of r²SCAN+rVV10's value.", "zero_point_term_to_add_eV": {"r²SCAN+rVV10": -0.04}}, {"quantity": "adsorption energy", "definition": "The energy of the adsorbed complex less that of the reactants apart. It's negative where the gas binds, before it reacts. Only places near the reacting sites were searched.", "eV": {"r²SCAN+rVV10": -1.09, "HSE06-D3(BJ)": -1.11, "rev-vdW-DF2": -0.86, "RPBE": -0.07, "ωB97M-V": -1.04, "r²SCAN+rVV10 in VASP": -1.08}, "agreement": "The slab's 4 methods with dispersion agree on the sign, and span 0.25 eV, or 23% of r²SCAN+rVV10's value. RPBE, without dispersion, has the same sign as r²SCAN+rVV10.", "zero_point_term_to_add_eV": {"r²SCAN+rVV10": 0.02}}, {"quantity": "reaction energy", "definition": "The energy of the path's end less that of the reactants apart. It's negative where the step releases energy. The product is the minimum in which this path ends, and may not be the lowest.", "eV": {"r²SCAN+rVV10": -2.97, "HSE06-D3(BJ)": -3.09, "rev-vdW-DF2": -2.41, "RPBE": -1.42, "ωB97M-V": -3.18, "r²SCAN+rVV10 in VASP": -2.96}, "agreement": "The slab's 4 methods with dispersion agree on the sign, and span 0.77 eV, or 26% of r²SCAN+rVV10's value. RPBE, without dispersion, has the same sign as r²SCAN+rVV10.", "zero_point_term_to_add_eV": {"r²SCAN+rVV10": 0.04}}, {"quantity": "reaction energy to the lowest product found", "definition": "The same equation's energy, to a product that DFT relaxed from a given start, which came from a separate calculation of how this gas splits on this face. No path to that product is given. This case's series take this value. Its route or site: S goes to a bridging O that isn't bonded to that In atom. In it In107 is bonded to O116, O109, O78, O110 and O89; O119 is bonded to S121, In98 and In100; S121 is bonded to O122, O119 and Cl124; Cl123 is bonded to In99 and In103. In that product the ligand is mainly on another metal atom than the reacting one.", "eV": {"r²SCAN+rVV10": -3.5, "HSE06-D3(BJ)": -3.65, "rev-vdW-DF2": -2.88, "RPBE": -1.85, "ωB97M-V": -3.78, "r²SCAN+rVV10 in VASP": -3.48}, "agreement": "The slab's 4 methods with dispersion agree on the sign, and span 0.90 eV, or 26% of r²SCAN+rVV10's value. RPBE, without dispersion, has the same sign as r²SCAN+rVV10."}], "rate_constants": {"about": "log₁₀ of rates in s⁻¹ over one saddle at one site, by harmonic transition-state theory. Each takes its method's energies, and r²SCAN+rVV10's quantum vibrations of the atoms that the zero-point terms cover, with those under 50 cm⁻¹ raised to that. The spread is that of the methods with dispersion. It isn't the whole error, since tunnelling, other paths, anharmonic motion and the other atoms' entropy are left out. None is given where a barrier is too low for the theory, or from a molecule that the method binds by under 3kT. They haven't been checked against measurements, and aren't rates of growth or etching.", "tables": [{"of": "From the adsorbed complex over the saddle. The molecule can desorb instead, so this doesn't rank gases by how readily they react.", "rates": [{"celsius": 150, "log10_per_second": {"r²SCAN+rVV10": 10.4, "HSE06-D3(BJ)": 8.5, "rev-vdW-DF2": 10.8, "RPBE": null, "ωB97M-V": 7.9}, "spread_in_decades": 2.9}, {"celsius": 250, "log10_per_second": {"r²SCAN+rVV10": 10.9, "HSE06-D3(BJ)": 9.4, "rev-vdW-DF2": 11.2, "RPBE": null, "ωB97M-V": 8.9}, "spread_in_decades": 2.3}, {"celsius": 350, "log10_per_second": {"r²SCAN+rVV10": 11.2, "HSE06-D3(BJ)": 10.0, "rev-vdW-DF2": 11.5, "RPBE": null, "ωB97M-V": 9.5}, "spread_in_decades": 2.0}]}, {"of": "Backwards from the path's end over the saddle.", "rates": [{"celsius": 150, "log10_per_second": {"r²SCAN+rVV10": -11.9, "HSE06-D3(BJ)": -15.0, "rev-vdW-DF2": -7.6, "RPBE": -6.2, "ωB97M-V": -17.5}, "spread_in_decades": 9.9}, {"celsius": 250, "log10_per_second": {"r²SCAN+rVV10": -7.2, "HSE06-D3(BJ)": -9.7, "rev-vdW-DF2": -3.7, "RPBE": -2.6, "ωB97M-V": -11.7}, "spread_in_decades": 8.0}, {"celsius": 350, "log10_per_second": {"r²SCAN+rVV10": -4.0, "HSE06-D3(BJ)": -6.0, "rev-vdW-DF2": -1.1, "RPBE": -0.1, "ωB97M-V": -7.8}, "spread_in_decades": 6.7}]}]}, "notes": ["The ligand lands beside the reacting atom, on In105 and In102, and not In107."], "states": {"about": "All of these are r²SCAN+rVV10's, unless a key names another method. An atom's number is its place in the cell, and a bonded neighbour is any atom within about 1.3 times the sum of the covalent radii, which at a saddle can be a mere contact. Energies count from the surface before the step, with any arriving gas far away. An imaginary wavenumber is from DFT's curvature along a direction that the optimiser's model gave, so its size is a lower limit. A slab's gap and edges are those of the whole thin slab at its k-points, surface states and underside included, so they aren't the material's own. Where a molecule has no bound empty level, its LUMO is a state of its box. The dipole is the whole cell's, and is positive where its positive end is on top.", "in_order": [{"state": "the surface before the step", "is": "a minimum", "lengths_Å": {"O116–In107": 2.1}, "bonded_neighbours_Å": {"In107": "O116 2.10, O78 2.13, O109 2.13, O110 2.15, O89 2.30", "O116": "In107 2.10, In105 2.15, In93 2.15"}, "bader_charges_e": {"In107": 1.91, "O116": -1.25}, "gap_eV": {"r²SCAN+rVV10": 1.42, "HSE06-D3(BJ)": 2.39}, "band_edges_from_the_vacuum_eV": {"r²SCAN+rVV10": {"highest_filled": -6.51, "lowest_empty": -5.09}, "HSE06-D3(BJ)": {"highest_filled": -7.19, "lowest_empty": -4.8}}, "dipole_e_Å": 0.0}, {"state": "the arriving gas", "is": "a molecule of SOCl₂", "lengths_Å": {"S121–Cl123": 2.09}, "bonded_neighbours_Å": {"S121": "O122 1.44, Cl123 2.09, Cl124 2.09", "Cl123": "S121 2.09"}, "bader_charges_e": {"S121": 1.76, "Cl123": -0.27}, "homo_lumo_gap_eV": {"r²SCAN+rVV10": 4.44, "HSE06-D3(BJ)": 5.38}}, {"state": "the adsorbed complex", "is": "a minimum off the path, the lowest that was found with the gas whole, which may lie at another site", "energy_eV": -1.09, "lengths_Å": {"S121–Cl123": 2.07, "O122–In108": 2.3, "S121–O120": 2.13}, "bonded_neighbours_Å": {"In108": "O84 2.15, O87 2.15, O117 2.15, O82 2.16, O120 2.22, O122 2.30", "O120": "In93 2.20, In100 2.20, In108 2.22", "S121": "O122 1.49, Cl123 2.07, Cl124 2.19", "O122": "S121 1.49, In108 2.30", "Cl123": "S121 2.07"}, "bader_charges_e": {"In108": 1.96, "O120": -1.18, "S121": 1.72, "O122": -1.31, "Cl123": -0.23, "sum over the atoms from the gas": -0.2}, "gap_eV": {"r²SCAN+rVV10": 1.45, "HSE06-D3(BJ)": 2.39}, "dipole_e_Å": -0.43, "other_bonds_since_the_reactants": "In108–O122 formed"}, {"state": "the path's start", "is": "a minimum", "energy_eV": -0.93, "lengths_Å": {"Cl123–In107": 3.88, "S121–O116": 2.26, "S121–Cl123": 2.23, "O116–In107": 2.17}, "other_bonds_since_the_reactants": "In105–Cl123 and In107–O122 formed"}, {"state": "the saddle", "is": "a saddle", "energy_eV": -0.87, "lengths_Å": {"Cl123–In107": 3.87, "S121–O116": 1.96, "S121–Cl123": 2.45, "O116–In107": 2.23}, "angles_deg": {"S121–Cl123–In107": 54, "O116–In107–Cl123": 56, "Cl123–S121–O116": 92, "In107–O116–S121": 97}, "imaginary_wavenumber_per_cm": 99, "bonded_neighbours_Å": {"In107": "O110 2.11, O109 2.12, O78 2.14, O116 2.23, O89 2.28, O122 2.43", "O116": "S121 1.96, In107 2.23, In93 2.28, In105 2.29", "S121": "O122 1.46, O116 1.96, Cl124 2.19, Cl123 2.45", "Cl123": "S121 2.45, In105 2.69"}, "bader_charges_e": {"In107": 1.95, "O116": -1.15, "S121": 1.82, "Cl123": -0.47, "sum over the atoms from the gas": -0.23}, "gap_eV": {"r²SCAN+rVV10": 1.45, "HSE06-D3(BJ)": 2.43}, "dipole_e_Å": -0.48, "other_bonds_since_the_reactants": "In105–Cl123 and In107–O122 formed"}, {"state": "the path's end", "is": "a minimum", "energy_eV": -2.97, "lengths_Å": {"Cl123–In107": 4.15, "S121–O116": 1.54, "S121–Cl123": 3.57, "O116–In107": 2.84}, "bonded_neighbours_Å": {"In107": "O110 2.07, O109 2.09, O78 2.14, O89 2.20, O122 2.27", "O116": "S121 1.54, In93 2.40, In105 2.42", "S121": "O122 1.48, O116 1.54, Cl124 2.12", "Cl123": "In105 2.69, In102 2.69"}, "bader_charges_e": {"In107": 1.92, "O116": -1.36, "S121": 2.24, "Cl123": -0.66, "sum over the atoms from the gas": -0.05}, "gap_eV": {"r²SCAN+rVV10": 1.47, "HSE06-D3(BJ)": 2.45}, "dipole_e_Å": -0.27, "other_bonds_since_the_reactants": "In102–Cl123, In105–Cl123 and In107–O122 formed"}]}, "structures": {"about": "Positions in Å of the reacting groups and the atoms that hold them, with the vacuum along +z. The minima and saddles are r²SCAN+rVV10's. The slab is periodic in its plane, so two bonded atoms may be printed a cell apart.", "the path's start": "O78 5.52 3.10 11.00; O89 3.26 4.19 12.34; In93 3.31 -0.17 12.84; In102 3.68 6.23 12.86; In105 1.76 2.78 13.02; In107 5.21 3.24 13.12; O109 6.99 2.13 13.45; O110 5.53 5.32 13.45; O116 3.65 1.84 13.70; S121 3.78 2.37 15.89; O122 5.05 3.01 15.59; Cl123 2.25 3.96 15.53; Cl124 3.71 2.55 18.01", "the saddle": "O78 5.54 3.10 11.00; O89 3.29 4.14 12.31; In93 3.30 -0.19 12.83; In102 3.65 6.21 12.89; In105 1.73 2.83 13.05; In107 5.24 3.27 13.11; O109 6.99 2.13 13.45; O110 5.53 5.34 13.44; O116 3.67 1.85 13.80; S121 3.70 2.38 15.69; O122 4.99 3.04 15.52; Cl123 2.20 4.29 15.27; Cl124 3.68 2.34 17.88", "the path's end": "O78 5.58 3.10 11.00; O89 3.37 3.97 12.37; In93 3.27 -0.27 12.79; In102 3.54 6.18 13.00; In105 1.68 2.92 13.14; In107 5.37 3.41 13.11; O109 7.00 2.14 13.45; O110 5.52 5.45 13.43; O116 3.43 1.65 14.21; S121 3.90 2.13 15.60; O122 4.86 3.22 15.31; Cl123 1.93 5.00 14.82; Cl124 5.11 0.51 16.24"}, "run_times": ["search for a molecule's low forms with the learned potential OrbMol-v2 (4 atoms): 10 s on 8 vCPUs (AMD EPYC).", "search for the step's paths with the learned potential PET-MAD and D3(BJ) (124 atoms): 4,892 s on 16 vCPUs (Intel Xeon).", "r²SCAN+rVV10 relaxation in our DFT code, with the learned potential PET-MAD choosing the steps, 10 runs (120 to 124 atoms): 51 to 170 s each on 16 vCPUs (AMD EPYC, AMD EPYC 9755, AMD EPYC 9R45, Intel Xeon).", "r²SCAN+rVV10 single point in our DFT code, with a search for lower electronic states, 16 runs (120 to 124 atoms): 69 to 209 s each on 16 vCPUs (AMD EPYC, AMD EPYC 9755, AMD EPYC 9R45).", "r²SCAN+rVV10 relaxation of a molecule in our DFT code, with the learned potential PET-MAD choosing the steps (4 atoms): 15 s on 8 vCPUs (AMD EPYC).", "r²SCAN+rVV10 single point of a molecule in our DFT code, with a search for lower electronic states (4 atoms): 20 s on 8 vCPUs (AMD EPYC).", "r²SCAN+rVV10 search for saddles and their ends in our DFT code, with the learned potential PET-MAD choosing the steps (124 atoms): 2,347 s on 16 vCPUs (AMD EPYC 9755).", "search for the lowest product with the learned potential PET-MAD and D3(BJ) (124 atoms): 667 s on 16 vCPUs (AMD EPYC).", "rev-vdW-DF2 single point in our DFT code, with a search for lower electronic states, 2 runs (120 to 124 atoms): 61 to 77 s each on 16 vCPUs (AMD EPYC).", "RPBE single point in our DFT code, with a search for lower electronic states, 2 runs (120 to 124 atoms): 44 to 48 s each on 16 vCPUs (AMD EPYC).", "HSE06-D3(BJ) single point in our DFT code, with a search for lower electronic states (124 atoms): 475 s on 16 vCPUs (Intel Xeon).", "ωB97M-V single point in our DFT code, with a search for lower electronic states (124 atoms): 1,785 s on 16 vCPUs (AMD EPYC).", "rev-vdW-DF2 single point of a molecule in our DFT code, with a search for lower electronic states (4 atoms): 13 s on 8 vCPUs (AMD EPYC).", "RPBE single point of a molecule in our DFT code, with a search for lower electronic states (4 atoms): 8 s on 8 vCPUs (AMD EPYC).", "HSE06-D3(BJ) single point of a molecule in our DFT code, with a search for lower electronic states (4 atoms): 15 s on 8 vCPUs (AMD EPYC).", "ωB97M-V single point of a molecule in our DFT code, with a search for lower electronic states (4 atoms): 36 s on 8 vCPUs (AMD EPYC).", "HSE06-D3(BJ) single point in our DFT code, with a search for lower electronic states (120 atoms): 17 s on one H200.", "ωB97M-V single point in our DFT code, with a search for lower electronic states (120 atoms): 30 s on one H200.", "rev-vdW-DF2 single points on 3 structures in our DFT code, with a search for lower electronic states, 2 runs (124 atoms): 186 to 357 s each on 16 vCPUs (AMD EPYC, AMD EPYC 9755).", "RPBE single points on 3 structures in our DFT code, with a search for lower electronic states, 2 runs (124 atoms): 159 to 253 s each on 16 vCPUs (AMD EPYC, AMD EPYC 9755).", "HSE06-D3(BJ) single points on 3 structures in our DFT code, with a search for lower electronic states (124 atoms): 1,565 s on 16 vCPUs (AMD EPYC).", "ωB97M-V single points on 3 structures in our DFT code, with a search for lower electronic states (124 atoms): 4,307 s on 16 vCPUs (Intel Xeon).", "r²SCAN+rVV10 force constants by finite differences in our DFT code, 8 runs (120 to 124 atoms): 608 to 1,661 s each on 16 vCPUs (AMD EPYC, AMD EPYC 9755, Intel Xeon).", "r²SCAN+rVV10 force constants by finite differences in our DFT code (4 atoms): 59 s on 8 vCPUs (AMD EPYC).", "r²SCAN+rVV10 search for a saddle and its ends in our DFT code, with the learned potential PET-MAD choosing the steps (124 atoms): 740 s on 16 vCPUs (AMD EPYC 9755).", "HSE06-D3(BJ) single points on 3 structures in our DFT code, with a search for lower electronic states (124 atoms): 50 s on one H100.", "ωB97M-V single points on 3 structures in our DFT code, with a search for lower electronic states (124 atoms): 119 s on one H100."]}